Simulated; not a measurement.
{"fragment": "RhCl(CO)", "formula": "RhCOCl", "covered_by": "Cl*, 3 in the cell, or 3.0 a nm²", "face": "Rh(111)", "about": "Part of a network of reactions for the thermal atomic layer deposition of Rh on itself. The slab was cut from the crystal at rev-vdW-DF2's lattice (a = 3.811 Å), and is 6.6 Å thick, with its lowest 50% of atoms held. In rev-vdW-DF2's tests of this slab with Cl, CO and an adatom, a finer k-mesh than the energies' moved an energy of adsorption by up to 0.01 eV (0.6%), a wider cell (where the site was the same) by 0.04 eV (2.1%), and more held layers by 0.06 eV (3.0%), where the percentages are of those energies' mean size. The clean slab has no moment in rev-vdW-DF2, but r²SCAN+rVV10 has a magnetic state that is 3 meV an atom lower, which isn't used.", "method": "Plane-wave PAW DFT in our DFT code. rev-vdW-DF2 made the structures and vibrations, from starts that learned potentials proposed, and r²SCAN+rVV10, optB88-vdW and RPBE are single points on those structures. optB88-vdW is close kin to rev-vdW-DF2, so their agreement shows little. RPBE has no dispersion, so it binds large fragments too weakly, to the slab and to each other. A star marks what is adsorbed. Energies are electronic, with no zero-point energy unless they say so. PET-MAD ran with D3 dispersion. The slab is Rh64, with its lowest 32 atoms held, in a cell of 1.01 nm² by 22.5 Å, with a dipole correction. Its k-mesh is 2×2 shifted for structures and 3×3 shifted for energies, which are extrapolated from a Gaussian smearing of 0.2 eV. Each energy had a search for lower electronic states. rev-vdW-DF2's also tested for a magnet, and the other methods have spin only where it found one. In a bond or a structure the slab's atoms are marked (s) and the layer's (l), and z is from the slab's highest atom under the layer alone. Atoms count as bonded within 1.22 times the sum of their covalent radii plus 0.1 Å, and hollows of different stacking aren't told apart. Wavenumbers are with the slab held still, so by the reduced mass the stretch of a bond to one of its atoms is too low, by up to about half where that atom is much the lighter. The layer is held still too, so the stretch of a heavy atom's bond to one of its light atoms can be several times too low. The layer's copies are spectators, and whatever the equation names is added to them. Every structure has that same count, which stay whole on the slab but are arranged anew, and its energy is taken against the layer alone, as its own search arranged it, which needn't be the lowest way. What is added can squeeze the spectators into the rest of a small cell, which can cost more than on a wide face at this coverage. Only a metal atom that is added, bare or in a complex, may bond to spectators, and not if one of its ligands is their like. Any other bond to one counts as another species, and so as another step. Whether such a layer would form, or last at a process's temperature, isn't tested here.", "the_layer_alone_in_rev-vdW-DF2": {"copies_by_their_bonds": {"Cl to 3 Rh": 3}}, "known_errors": ["Against 9 binding energies of H, O and small molecules on Ru, Rh and Ir, derived from measurements, the mean absolute error was 0.33 eV (29% of the mean size) in rev-vdW-DF2, 0.49 (43%) in r²SCAN+rVV10, 0.33 (29%) in optB88-vdW and 0.29 (25%) in RPBE. In rev-vdW-DF2, all of them were too strong. RPBE's error is mostly that of NH₃ and two alkanes, which it binds too weakly or not at all. In rev-vdW-DF2, 7 differences between them of over 0.2 eV (0.61 on average) were 25% off, and 100% had the right sign. So rev-vdW-DF2 missed our pass mark (0.2 eV and 25%, with differences under 50% off and 85% right in sign). Trends between faces are barely tested. No measured case had a halogen, a precursor or a large ligand, or was on Mo or a compound.", "In all 26 whole reactions that were checked against tabulated enthalpies (of metal halides, carbonyls and RuO₄), all four methods put the way from the gaseous precursor to the film too far uphill, by a mean 1.6 to 1.9 eV a molecule (47% to 57% of the mean size). Their spread doesn't show this error, and how it's shared among the steps is unknown.", "That check is of clean faces. Among spectators only two values were checked, water's binding among O on Ru and CO's barrier to burning among O on Rh (with 0.44 of a layer, against the measured 0.5), and the mean absolute error was 0.18 eV (20% of the mean size) in rev-vdW-DF2, 0.33 (37%) in r²SCAN+rVV10, 0.18 (21%) in optB88-vdW and 0.27 (30%) in RPBE. These are too few for a pass.", "A lower arrangement may exist. A fragment that is no step's reactant has seldom had such a start.", "Of 161 random states and tops on covered faces, a search twice as long from another seed found one lower by over 0.1 eV for 29 (18%), by 1.12 eV at most, and only a higher one for 25. It found one for 1 of the 2 that had none.", "In 14 random cases with no spin in the narrower cells, VASP's r²SCAN+rVV10 gave the saddles' heights over their two ends within 0.008 eV of this program's on average (1.0% of their mean size), and 0.04 eV at worst."], "search": "The learned potential PET-MAD relaxed 56 starts, and then 32 changes to the lowest. Some were set aside, as it bonded to a spectator (4 starts). Another learned potential relaxed the lowest again. DFT relaxed 4 of the proposed structures.", "reaction": "Rh(solid) + CH4(g) + H2O(g) + HCl(g) → RhCl(CO)* + 3.5 H2(g)", "its_energy_eV": {"covered": {"rev-vdW-DF2": 0.43, "r²SCAN+rVV10": 0.4, "optB88-vdW": 0.24, "RPBE": 1.27, "range": "1.03 eV, 176% of their mean size (0.19 eV without RPBE)", "signs": "agree"}, "clean": {"rev-vdW-DF2": 0.42, "r²SCAN+rVV10": 0.37, "optB88-vdW": 0.25, "RPBE": 1.13}}, "rise_from_the_clean_face_eV": {"rev-vdW-DF2": 0.01, "r²SCAN+rVV10": 0.03, "optB88-vdW": -0.01, "RPBE": 0.15, "range": "0.16 eV, of values near zero (0.04 eV without RPBE)", "signs": "too near zero to tell"}, "in_rev-vdW-DF2": {"bonded": "Rh to 3 Rh; C to 1 Rh; Cl to 1 Rh", "bonded_on_the_clean_face": "Rh to 3 Rh; C to 1 Rh; Cl to 1 Rh", "bonds_to_the_slab_Å": {"Rh1–Rh(s)": [2.52, 2.52, 2.65], "C2–Rh(s)": [2.01], "Cl4–Rh(s)": [2.45]}, "own_bonds_Å": {"Rh1–C2": 1.96, "C2–O3": 1.18, "Rh1–Cl4": 2.35}, "bader_charge_e": -0.41, "bader_charges_e": {"Rh1": 0.29, "C2": 0.81, "O3": -1.08, "Cl4": -0.42}, "work_function_eV": {"the_layer_alone": 5.26, "with_it": 5.43}, "wavenumbers_cm-1": "48 87 88 112 166 182 205 280 394 424 453 1813", "to_the_nearest_spectators_Å": ["Cl4–Cl(l) 3.47", "Cl4–Cl(l) 3.47", "Rh1–Cl(l) 5.40"], "structure_Å": "Rh1 0.00 0.00 2.03; C2 -1.69 0.98 2.17; O3 -2.38 1.37 3.04; Cl4 2.00 -1.15 2.46; Rh(s) -0.30 -1.41 -0.04; Rh(s) -1.63 0.94 0.16; Rh(s) 1.08 0.96 -0.04; Rh(s) 2.40 -1.38 0.05; Cl(l) 5.14 0.18 1.84; Cl(l) 2.41 -4.54 1.84; Cl(l) -2.97 -4.51 1.84"}, "run_times": ["a search for a fragment's layers with the learned potential PET-MAD (80 atoms): 1,320 s on 16 vCPUs (AMD EPYC).", "anneals by molecular dynamics, and relaxations with a learned potential, and not DFT (67 atoms): 103 s on one shared H100.", "relaxations with a learned potential, and not DFT, 2 runs (67 to 71 atoms): 1 to 2 s each on one shared H100.", "rev-vdW-DF2 relaxation of a slab in our DFT code, 8 runs (67 to 71 atoms): 30 to 333 s each on 16 vCPUs (AMD EPYC, Intel Xeon).", "rev-vdW-DF2 single point on a slab in our DFT code, with a search for lower electronic states, 3 runs (67 to 71 atoms): 23 to 247 s each on 16 vCPUs (AMD EPYC).", "a search for a fragment's poses with the learned potential PET-MAD (68 atoms): 409 s on 16 vCPUs (AMD EPYC).", "a search for a fragment's poses among spectators with the learned potential PET-MAD (71 atoms): 283 s on 16 vCPUs (Intel Xeon).", "r²SCAN+rVV10 single point on a slab in our DFT code, with a search for lower electronic states, 2 runs (67 to 71 atoms): 122 to 216 s each on 16 vCPUs (AMD EPYC, Intel Xeon).", "optB88-vdW single point on a slab in our DFT code, with a search for lower electronic states, 2 runs (67 to 71 atoms): 47 to 51 s each on 16 vCPUs (AMD EPYC).", "RPBE single point on a slab in our DFT code, with a search for lower electronic states, 2 runs (67 to 71 atoms): 31 to 35 s each on 16 vCPUs (AMD EPYC).", "rev-vdW-DF2 force constants of an adsorbate by finite differences in our DFT code (71 atoms): 786 s on 16 vCPUs (Intel Xeon)."]}